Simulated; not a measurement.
{"formula": "MgCu3", "space_group": "P6_3/mmc", "property": "orbital make-up of the electronic states", "method": {"name": "r²SCAN, with Löwdin's projections of the states", "program": "our DFT code", "known_error": "In our tests on 61 crystals, our DFT code and VASP agreed within 0.05 eV on a centre and 1 point on a share nine times in ten, but another choice of orbitals often changes a share by 10 to 60% of itself, and typically moves a centre by 0.1 eV, or by 0.3 for an early metal's d and 0.7 for a metal's p."}, "notes": ["Our DFT code projects the states on free atoms' orbitals, made orthogonal by Löwdin's method, and our own script averages over energy, so counts and shares are approximate.", "A shell's centre is the mean energy of the middle 80% of its filled states, over all its element's atoms, and its marks are the means around their 10% and 90% points. Its count includes its share of the bonds, so a formally empty shell has one too.", "Energies are from the Fermi level, and states are counted down to −12 eV. A shell may have gaps between its marks, so its centre is a mean and needn't be a level. Weight in a distant band can pull a mark far out, and the centre too.", "Densities of states are of both spins, and are converged to about 5%, except beside narrow peaks and in dips. Those at the Fermi level are averaged over about 0.1 eV, so beside a steep edge they take in its tail."], "caution": "Some of these results are doubtful; see the notes after them.", "values": {"filled_shells": {"Cu 3d": {"electrons_per_atom": 9.8, "centre_eV": -3.14, "lower_mark_eV": -4.3, "upper_mark_eV": -2.2}}, "states_at_the_fermi_level_per_eV_per_atom": 0.25, "mean_states_per_eV_per_atom_in_ranges_from_the_fermi_level": {"−1.5 to 0 eV": 0.31, "−0.3 to 0 eV": 0.3, "0 to 0.3 eV": 0.24, "0 to 1.5 eV": 0.28}, "shares_at_the_fermi_level_percent": {"Cu 3d": 21, "the rest": 79}, "states_at_the_fermi_level_per_eV_per_atom_of_its_element": {"Cu 3d": 0.068}}, "structure": {"cell": {"a": 5.291, "c": 4.284}, "sites": [["Mg", "2c", "1/3", "2/3", 0.25], ["Cu", "6h", 0.8402, 0.6804, 0.25]], "relaxed_in": "r²SCAN", "starting_structure": "a calculated one from the Alexandria database"}, "ground_state": {"method": "r²SCAN", "program": "our DFT code", "energy_above_hull_meV_per_atom": 57, "magnetic_order": "none"}, "notes_on_the_results": {"notes": ["Within 1.5 eV of the Fermi level the density of states, per eV and atom and averaged over about 0.1 eV, is highest (0.40) at −0.65 eV. Within 1.5 eV of the Fermi level it is lowest (0.23) at +0.10 eV.", "The rest of the states lies in shells that aren't named, such as most elements' outer s, or in no orbital, as between the atoms. At the Fermi level it is so large that the named shells are a poor description. Most metals' empty p shells aren't projected on, so their neighbours' counts and shares take in part of that weight."]}, "run_times": {"this_property": ["Our DFT code, r²SCAN single point with density of states (8 atoms, 8×8×8 k-mesh, 2,940-point k-mesh for the density of states): 36 s on 4 vCPUs (AMD EPYC)."]}}